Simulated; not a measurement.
{"film": "amorphous In–Ga oxide (In:Ga = 2:1)", "defect": "an oxygen vacancy", "method": "Plane-wave PAW DFT in VASP 6.6.1, with the potentials In_d, Ga_d_GW, Zn, O and H, at 450 eV, in a periodic amorphous cell of about 72 metal atoms, made self-consistent at the one k-point (¼, ¼, ¼). Each run begins with a rough one in PBEsol, which in a charged cell gives a BRMIX warning, as it starts from neutral atoms. Every run is a single point at a structure that r²SCAN relaxed in our DFT code, in a cell that a learned potential had quenched. A defect's structure is a minimum from a search about one site. It needn't be the lowest there, nor its charge the stable one. The cell has one defect for about 100 O, and a uniform background cancels any charge. Its O are matched to the perfect film's by the least movement, which also names any vacant site, and a distance from the defect is from the nearest of that site and its H. The O K edge is the absorption of X-rays by one O's 1s electron, in the dipole approximation, as the mean of three polarisations. The cell is made self-consistent, without spin, with a whole 1s electron or half of one taken from that O and from the cell, in the meta-GGA r²SCAN or LAK. With that density held, the empty levels are found at four special k-points. A line's energy is its level, plus the cost in total energy of the whole hole in the same functional, plus one constant for each method, which puts crystalline ZnO's highest peak at 537.6 eV, the median of seven published spectra, which span 1.1 eV. Lines are Gaussians, 1 eV wide at half height, and there are no vibrations or excitations of a second electron. Everything is for 528 to 548 eV. The edge is where the cross-section first reaches 0.25 Mb, the mean energy is weighted by it, and a peak is a maximum that stands out by 3% of the highest. An initial-state shift is the depth of r²SCAN's 1s level with no hole, less the mean in the perfect cell. For that, the levels of the half of the atoms that lie furthest from the defect are aligned with the perfect cell's. The O is the hydroxyl's, or at a vacancy the one within 4 Å whose level the vacancy changes most, up or down. It's compared with the O at the same site of the perfect film. A film's spectrum would be the mean over all its O. In, Ga and Zn count as bonded to O within 2.65, 2.35 and 2.5 Å, and to H within 2.45, 2.2 and 2.25, and H to O within 1.3.", "film's_making": "The film is modelled by 8 cubic, periodic and stoichiometric cells of 180 atoms, with no surface and no hydrogen of their own. A learned potential cooled each from a melt, at 10 K/ps from 1,900 to 700 K, at no pressure. r²SCAN relaxed the cells to zero pressure, though a cube keeps a shear stress of about 1 GPa, and aged them: it put a vacancy (neutral, and +2) or a proton at each O, or a hydride beside each metal atom, relaxed, undid that and relaxed again, and kept any form that was over 0.04 eV lower with no O–O or metal–metal bond. A wider search can still find lower ones. A sputtered or ALD film isn't made so, and its structure may differ.", "known_errors": "At three sites in r²SCAN with a whole hole, a 3×3×3 mesh in place of the four k-points changed the cross-section by 1% on average, and moved the edge and peaks by at most 0.1 eV, though a faint peak can come or go. No larger cell was tried, and no second code has repeated a spectrum.", "lab_check": "Six measured peaks of crystalline β-Ga₂O₃, In₂O₃ and Mg(OH)₂ were compared with our nearest ones. On the scale that we had fixed beforehand, from the highest peaks of ZnO and MgO, r²SCAN's with a whole hole were 1.0 eV off on average, or 30% of the peaks' spacing, which misses our bar of 15%. That matched different peaks of MgO, so after seeing the spectra we set the scale here on ZnO alone. On it the miss is 0.5 eV (15%) with a whole hole in either functional, which is no fresh test. Half a hole does as well on the oxides, but gives no separate first peak in the hydroxide. The heights weren't checked, and we found no measured spectrum of a film like these or of a defect.", "series": "O K edges: oxygen vacancies in amorphous In–Ga oxide (In:Ga = 2:1)", "cell": {"name": "cell 5, site 160", "atoms_with_no_defect": "In48 Ga24 O108", "side_Å": 13.2, "film's_density_g/cm³": 6.44}, "charge": "0", "metals_about_the_vacant_site_in_the_perfect_film": "InGa2", "atoms_within_4_Å_of_the_defect_or_described_below,_by_their_numbers_in_this_cell,_xyz_in_Å": "the vacant site: 0.00 0.00 0.00; Ga 64: -1.29 0.36 0.66; In 40: 0.37 1.29 -1.57; Ga 51: 1.32 -1.62 0.03; O 173: 2.21 -0.27 -1.31; O 158: 0.40 -2.21 -1.46; O 152: 2.24 -0.42 1.41; O 172: -2.72 -0.06 -0.56; O 157: -1.40 2.04 1.56; O 118: -2.04 -0.66 2.04; O 165: 0.16 -2.74 1.21; In 32: -1.63 -1.72 -1.88; O 114: -1.10 0.10 -2.88; O 110: 2.04 2.41 -0.63; O 78: -1.42 2.68 -1.33; In 41: 3.41 0.89 0.05; Ga 53: 1.69 0.03 3.10; O 97: -2.43 -2.63 -0.18; O 80: 1.08 1.80 3.20; In 2: -3.01 1.40 -2.01; In 7: -1.07 -2.35 2.92; O 136: 0.40 -1.07 3.79; O 117: 2.67 -2.93 0.32; Ga 57: -0.77 2.14 3.28", "about_this_form": ["In r²SCAN this form's highest filled level lies 0.3 to 0.7 eV under the conduction edge. ", "The perfect film here is a lower form of the cell, to which the search for this defect led."], "O": "atom 152", "is": "the most changed O within 4 Å", "neighbours_(and_how_many_O_each_metal_has)": "Ga at 1.84 Å (4 O), Ga at 2.05 Å (5 O), In at 2.21 Å (6 O), In at 2.43 Å (6 O)", "from_the_defect_Å": 2.68, "in_the_perfect_film": "Ga at 1.82 Å (4 O), In at 2.17 Å (6 O), Ga at 2.23 Å (6 O), In at 2.28 Å (6 O)", "moved_from_there_Å": 0.16, "initial-state_shift_in_r²SCAN_eV": 0.69, "of_which_the_change_from_the_perfect_film_eV": 0.34, "absorption_in_the_perfect_film": {"cross-section_in_Mb_at_every_0.5_eV_from_528_eV": {"r²SCAN, whole hole": "0.00 0.00 0.00 0.00 0.00 0.01 0.03 0.07 0.15 0.29 0.50 0.76 0.96 1.13 1.25 1.11 0.85 0.70 0.73 0.77 0.64 0.58 0.63 0.72 0.80 0.77 0.66 0.57 0.51 0.44 0.33 0.24 0.20 0.19 0.20 0.23 0.25 0.25 0.24 0.25 0.27", "r²SCAN, half a hole": "0.00 0.00 0.00 0.00 0.00 0.02 0.05 0.10 0.17 0.27 0.42 0.61 0.81 1.06 1.33 1.26 0.97 0.87 0.90 0.84 0.76 0.76 0.82 0.95 1.05 0.99 0.89 0.80 0.73 0.57 0.40 0.30 0.25 0.24 0.27 0.29 0.28 0.27 0.27 0.29 0.30", "LAK, whole hole": "0.00 0.00 0.00 0.00 0.00 0.01 0.03 0.08 0.16 0.29 0.50 0.73 0.93 1.10 1.25 1.12 0.83 0.68 0.71 0.71 0.59 0.54 0.59 0.67 0.76 0.74 0.65 0.57 0.51 0.44 0.34 0.25 0.20 0.18 0.19 0.22 0.25 0.25 0.24 0.25 0.26"}, "peaks_in_eV_(and_Mb)": {"r²SCAN, whole hole": "535.0 (1.25), 537.4 (0.77), 540.1 (0.81)", "r²SCAN, half a hole": "535.1 (1.35), 540.0 (1.05)", "LAK, whole hole": "535.0 (1.25), 537.2 (0.73), 540.2 (0.77)"}, "edge_eV": {"r²SCAN, whole hole": 532.39, "r²SCAN, half a hole": 532.42, "LAK, whole hole": 532.36}, "mean_energy_eV": {"r²SCAN, whole hole": 538.27, "r²SCAN, half a hole": 538.62, "LAK, whole hole": 538.26}}, "absorption_with_the_defect": {"cross-section_in_Mb_at_every_0.5_eV_from_528_eV": {"r²SCAN, whole hole": "0.00 0.00 0.00 0.00 0.00 0.00 0.02 0.07 0.18 0.34 0.52 0.80 1.14 1.17 0.99 0.87 0.85 0.79 0.75 0.76 0.64 0.55 0.62 0.67 0.67 0.68 0.69 0.63 0.54 0.48 0.40 0.32 0.28 0.24 0.22 0.22 0.23 0.23 0.21 0.22 0.24", "r²SCAN, half a hole": "0.00 0.00 0.00 0.00 0.00 0.02 0.05 0.12 0.22 0.32 0.44 0.74 1.02 1.13 1.11 1.08 1.01 0.90 0.90 0.84 0.71 0.72 0.79 0.85 0.89 0.92 0.92 0.83 0.72 0.62 0.49 0.41 0.34 0.30 0.28 0.28 0.27 0.24 0.24 0.25 0.26", "LAK, whole hole": "0.00 0.00 0.00 0.00 0.00 0.00 0.02 0.08 0.19 0.35 0.52 0.79 1.10 1.13 0.98 0.87 0.84 0.78 0.73 0.71 0.59 0.53 0.58 0.63 0.64 0.65 0.65 0.62 0.54 0.47 0.41 0.33 0.28 0.25 0.22 0.22 0.23 0.22 0.21 0.22 0.23"}, "peaks_in_eV_(and_Mb)": {"r²SCAN, whole hole": "534.3 (1.21), 540.8 (0.69)", "r²SCAN, half a hole": "534.6 (1.14), 540.8 (0.92)", "LAK, whole hole": "534.2 (1.15), 540.7 (0.65)"}, "edge_eV": {"r²SCAN, whole hole": 532.23, "r²SCAN, half a hole": 532.14, "LAK, whole hole": 532.2}, "mean_energy_eV": {"r²SCAN, whole hole": 538.28, "r²SCAN, half a hole": 538.58, "LAK, whole hole": 538.28}}, "change_from_the_perfect_film_eV": {"edge": {"r²SCAN, whole hole": -0.16, "r²SCAN, half a hole": -0.28, "LAK, whole hole": -0.15}, "mean energy": {"r²SCAN, whole hole": 0.02, "r²SCAN, half a hole": -0.04, "LAK, whole hole": 0.02}}, "run_times": ["r²SCAN ground state, with core levels and field gradients, in VASP, 2 runs (179 to 180 atoms): 797 to 864 s each on 16 vCPUs (AMD EPYC).", "r²SCAN single point with a core hole, and its absorption at that density, in VASP, 2 runs (179 to 180 atoms): 2,047 to 3,701 s each on 16 vCPUs (AMD EPYC).", "r²SCAN single point with half a core hole, and its absorption at that density, in VASP, 2 runs (179 to 180 atoms): 3,028 to 3,237 s each on 16 vCPUs (AMD EPYC).", "LAK single point with a core hole, and its absorption at that density, in VASP, 2 runs (179 to 180 atoms): 1,949 to 4,697 s each on 16 vCPUs (AMD EPYC, Intel Xeon).", "LAK ground state, with core levels and field gradients, in VASP, 2 runs (179 to 180 atoms): 693 to 1,422 s each on 16 vCPUs (AMD EPYC, Intel Xeon)."]}